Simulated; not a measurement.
{"formula": "CrNiPt2", "space_group": "P4/mmm", "property": "magnetic moments under pressure", "method": {"name": "r²SCAN, from cells of slightly less and more volume with the shape and atoms relaxed, at 0 K", "program": "dft", "known_error": "In our tests of r²SCAN on three strongly magnetic metals, the net moment's fall with pressure was within 12% of the measured one in two of them, but three times too small in YFe₂, and in 29 crystals whose d ln m/d ln V was 1 or more, another meta-GGA found no magnetic order in half, and typically differed by a factor of two in the rest."}, "notes": ["The values leave out spin–orbit coupling.", "The remaining notes are on the crystal's structure and ground state.", "r²SCAN puts the magnetic metals Cr, Fe and Co too low in energy beside many of their compounds, so one that has been made can seem unstable, most of all where that element is among its competing phases.", "r²SCAN can give a metal moments that are too large, or that the real one lacks, and can choose the wrong order."], "values": {"log_moment_slope_with_log_volume": 0.89, "hydrostatic_bulk_modulus_GPa": 219}, "structure": {"cell": {"a": 3.845, "c": 3.696}, "sites": [["Cr", "1a", 0, 0, 0], ["Ni", "1c", 0.5, 0.5, 0], ["Pt", "2e", 0, 0.5, 0.5]], "relaxed_in": "r²SCAN", "starting_structure": "a calculated one from the Alexandria database"}, "ground_state": {"method": "r²SCAN", "program": "dft", "energy_above_hull_meV_per_atom": 28, "magnetic_order": "ferromagnetic"}, "notes_on_the_results": {"notes": ["With 2% less and more volume (steps of 0.02 in ln V), and the shape and atoms relaxed, in the same magnetic order, the pressure changes by +4.61 and −4.14 GPa, which is a bulk modulus of 219 GPa. Each 1% of volume changes a by 0.31% and c by 0.38%.", "The integral of the spin density's size, which is 1.11 μB per atom, changes by −1.77% when squeezed and by +1.78% when stretched, so d ln m/d ln V is 0.89. The net moment changes by −0.062 and +0.065 μB per formula unit."]}, "run_times": {"this_property": ["r²SCAN relaxation in a fixed cell, 7 runs (4 atoms, 3,744 k-points, spin-polarised, 1 step): 10 to 22 s each on 16 vCPUs (AMD EPYC), summing to 1.8 min."]}}